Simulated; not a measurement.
{"formula": "FeTaO4", "space_group": "P2/c", "property": "surface energy and band edges", "of": {"face": "(0 1 0)", "termination": "2 O, with Fe at 0.28 Å beneath it as cut"}, "method": {"name": "r²SCAN+U (U = 2.5 eV on Fe) on a slab, with HSE06 for the band edges that are marked so", "program": "dft", "known_error": "Magnets with a gap are untested, and on ten faces of other crystals ionisation energies were on average 0.8 eV too low in r²SCAN and 0.4 eV off in HSE06, and up to 1.7 and 1.1 too low. No slab in those tests had a U."}, "notes": ["The slab was started in the crystal's magnetic order, and no other was tried at the face.", "The moments are sizes, for each element's outermost atoms, however deep those lie. Each is within a sphere whose radius is about 0.4 of its atom's shortest bond, so a change in that bond at the face changes the value by that alone.", "The cut breaks 17.1 Fe–O (2.08 Å) bonds per nm², for the two new faces together.", "With a U, the d or f electrons at a face may have several states, and no other was sought.", "The slab is bare and stoichiometric. A learned potential (PET-OMat) chose its cut and starting positions, from which r²SCAN+U relaxed it, with its middle held. A reconstruction may have been missed.", "The values leave out spin–orbit coupling.", "The remaining notes are on the crystal's structure and ground state.", "In our tests on oxides, the gap in r²SCAN with a U missed measured ones by 0.5 eV on average, and was about as often too wide as too narrow.", "r²SCAN+U can choose the wrong magnetic order, or give one to a crystal that really has none."], "structure": {"cell": {"a": 4.654, "b": 5.629, "c": 5.013, "beta": 90.14}, "sites": [["Fe", "2e", 0, 0.165, 0.25], ["Ta", "2f", 0.5, 0.6782, 0.25], ["O", "4g", 0.2316, 0.1159, 0.9153], ["O", "4g", 0.2755, 0.3873, 0.4228]], "relaxed_in": "r²SCAN+U (U = 2.5 eV on Fe)", "starting_structure": "a calculated one from the Alexandria database", "slab": {"atoms": 72, "thickness_A": 16.9, "surface_cell": {"a": 5.01, "b": 9.31, "gamma": 89.9}}}, "values": {"surface_energy_J_per_m2": 0.93, "ionisation_energy_eV": 7.28, "electron_affinity_eV": 4.65, "ionisation_energy_hse06_eV": 7.98, "electron_affinity_hse06_eV": 4.34, "gap_at_face_eV": 2.63, "tensile_surface_stress_averaged_over_directions_N_per_m": 2.2, "outer_atoms_move_out_from_slab_middle_A": {"O": -0.01}, "moment_within_spheres_of_topmost_atoms_μB": {"Fe": 3.82}, "their_moment_within_spheres_in_the_crystal_μB": {"Fe": 4.02}}, "ground_state": {"method": "r²SCAN+U", "program": "dft", "energy_above_hull_meV_per_atom": 0, "magnetic_order": "antiferromagnetic"}, "run_times": {"this_property": ["The learned potential PET-OMat, first guess at the structure, which DFT may not use (24 atoms): 11 s on 4 vCPUs (AMD EPYC).", "The learned potential PET-OMat, screening and relaxations of candidate slabs, 4 runs: from 91 s (at most 96 atoms, 1 face) to 4.8 min (at most 96 atoms, 10 faces) on 16 vCPUs (AMD EPYC), summing to 13 min.", "r²SCAN+U relaxation in a fixed cell, 6 runs (spin-polarised, cell with vacuum): from 31 s (48 atoms, 8 k-points, 4 steps) to 2.4 min (120 atoms, 6 k-points, 6 steps) on 16 vCPUs (AMD EPYC), summing to 7.5 min.", "r²SCAN+U single point, 12 runs (spin-polarised): from 9 s (24 atoms, 60 k-points) to 1.7 min (96 atoms, 12 k-points, cell with vacuum) on 16 vCPUs (AMD EPYC), summing to 8.0 min.", "r²SCAN+U single point with band energies, 3 runs (spin-polarised, cell with vacuum): from 93 s (72 atoms, 12 k-points, bands at 22 k-points) to 3.5 min (120 atoms, 9 k-points, bands at 17 k-points) on 16 vCPUs (AMD EPYC), summing to 8.2 min.", "r²SCAN+U single point with band energies (24 atoms, 36 k-points, bands at 1 k-point, spin-polarised): 27 s on 4 vCPUs (AMD EPYC).", "HSE06 single point with band energies (24 atoms, 36 k-points, bands at 5 k-points, spin-polarised): 63 s on 16 vCPUs (AMD EPYC).", "HSE06 single point, 3 runs (spin-polarised, cell with vacuum): from 2.5 min (48 atoms, 6 k-points) to 5.2 min (72 atoms, 6 k-points) on 16 vCPUs (AMD EPYC), summing to 11 min.", "Together these used 13 vCPU-hours.", "These runs were for 3 cuts of its faces together."]}}